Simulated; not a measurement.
{"formula": "Na2Ta4O11", "space_group": "R-3c", "property": "point defect", "of": {"defect": "Na on Ta's site", "site": ["Ta", "6b", 0, 0, 0]}, "method": {"name": "DD-RSH-CAM supercell at one k-point, with the atoms held where r²SCAN left them after a search in PBEsol, and corrected for its size", "program": "VASP 6.6.1, with our DFT code for the band gap and the permittivities, and pydefect 0.10.1 for the correction"}, "notes": ["Each charge's spin was chosen at a k-point that splits degenerate levels, and in PBEsol unless another came close there, so a higher one may be the true one. This Na has no valence electron left to give once the defect's charge is −4, so at 0 the further holes are on the host's atoms. Only the nearest neighbours are listed, so longer bonds may be left out.", "The remaining notes are on the crystal's structure and ground state.", "In a wide-gap oxide of Ti, V, Nb, Ta, Mo or W, the gap in r²SCAN is typically 0 to 15% below the measured edge of absorption, by our tests.", "With spin–orbit coupling a gap in r²SCAN is usually too narrow, so it needn't be nearer the real one than the gap without."], "caution": "Some of these results are doubtful; see the notes after them.", "values": {"host_band_gap_eV": 6.2, "stable_charges": null, "transition_levels": [{"charges": "+2/0", "above_valence_band_eV": null, "below_conduction_band_eV": null}, {"charges": "0/-1", "above_valence_band_eV": 2.36, "below_conduction_band_eV": 3.84}, {"charges": "-1/-4", "above_valence_band_eV": 2.68, "below_conduction_band_eV": 3.52}]}, "structure": {"cell": {"a": 6.212, "c": 36.685}, "sites": [["Na", "12c", 0, 0, 0.1655], ["Ta", "6b", 0, 0, 0], ["Ta", "18e", 0.3633, 0, 0.25], ["O", "12c", 0, 0, 0.0939], ["O", "18e", 0.752, 0, 0.25], ["O", "36f", 0.0319, 0.2775, 0.5307]], "relaxed_in": "r²SCAN", "starting_structure": "a measured one from the Crystallography Open Database"}, "ground_state": {"method": "r²SCAN", "program": "our DFT code", "energy_above_hull_meV_per_atom": 0, "magnetic_order": "none"}, "notes_on_the_results": {"notes": ["Charges from +2 to −4 were calculated, in a supercell of 102 atoms whose images lie 10.8 Å apart. There, at one mean-value k-point, away from Γ, VASP relaxed 26 defect structures with PBEsol, and then, with r²SCAN, the best at each charge that the defect held. A relaxation stops, often at its first step in the second functional, once it is predicted to gain under 4 meV more in the first or 8 meV in the second, and that gain is counted. One that runs out of steps may have up to 50 meV left. The size correction (after Kumagai and Oba) uses a static permittivity of 43 to 75 by axis. Of two sites it is on the one that is lowest at a charge of −4, by 0.43 eV in PBEsol. Its other charges were started only there, and on another site its levels may differ.", "VASP then ran DD-RSH-CAM on seven of the defect's structures and on the perfect cell, with the atoms held. Those are the states that were stable in r²SCAN or might become so, and the hybrid hasn't tested any other charge. The valence-band top is the perfect cell's highest level, moved by r²SCAN's step from its k-point to the true top, and the gap of 6.2 eV is DD-RSH-CAM's by our DFT code. These values leave out spin–orbit coupling, which narrows the ground state's gap by 0.13 eV. DD-RSH-CAM's share of exact exchange falls from 100% at short range to 21% at long range, which is the inverse of the crystal's electronic permittivity, and is half way between at 0.4 Å. Where a band edge is made of d levels whose shell isn't full, DD-RSH-CAM's gap can be far too wide: by 1 to 3 eV in the monoxides from MnO to NiO (Liu et al., 2020, J. Phys.: Condens. Matter 32, 015502). In our tests it is 0.7 eV too wide in TiO₂, whose shell is empty, and in LiCoO₂, whose cobalt has no moment, it is 6.5 eV where HSE06 gives 4.2.", "The study in r²SCAN has these doubts. At a charge of +1, but for the move of the valence-band top to HSE06's, holes are bound hardly more deeply than in the perfect crystal, if at all, and may lie on the host. So that charge isn't counted. Whether a charge more positive than 0 is stable isn't known, since that turns on an energy that this method can't give. The hybrid ran only on its structures, so a level beside a charge of +1 isn't settled here either.", "As the Fermi level rises through the gap, the defect's charge seems to go from +2 to 0, then −1, then −4. (+2/0) isn't settled, and came out 2.25 eV above the valence-band top and 3.95 eV below the conduction-band bottom. It takes more than one electron at once, but there the charge +1 lies 0.02 eV higher, so near that a negative U isn't shown. (0/−1) lies 2.36 eV above the valence-band top and 3.84 eV below the conduction-band bottom. (−1/−4) lies 2.68 eV above the valence-band top and 3.52 eV below the conduction-band bottom. It takes more than one electron at once (negative U), and there the charge −2 lies 0.73 eV higher and −3 lies 0.27 eV higher.", "Counting from the valence-band top, the study from r²SCAN's energies, in HSE06's gap of 5.0 eV, has (+2/+1) at 1.13 eV; (+1/0) at 1.56 eV; (0/−1) at 1.65 eV; (−1/−4) at 1.71 eV. That puts (+2/+1) 3.88 eV, (+1/0) 3.45 eV, (0/−1) 3.36 eV and (−1/−4) 3.30 eV below HSE06's conduction-band bottom. Not all of that study's levels are settled.", "At a charge of −4, it has 6 O at 2.28 Å, where Ta had 6 O at 1.98 Å. At a charge of −1, with one unpaired electron and 96% of the atoms' spin on two O, it has 6 O at 2.20 to 2.39 Å, where Ta had 6 O at 1.98 Å, and lies 0.3 Å off the site, and one O atom has moved 1.6 Å off its site, and two O have formed a bond of 1.35 Å. At a charge of 0, it has 6 O at 2.17 to 2.40 Å, where Ta had 6 O at 1.98 Å, and lies 0.4 Å off the site, and one O atom has moved 1.7 Å off its site, and two O have formed a bond of 1.46 Å. At a charge of +2, with two unpaired electrons and 79% of the atoms' spin on three O, it has 6 O at 2.14 to 2.47 Å, where Ta had 6 O at 1.98 Å, and lies 0.6 Å off the site, and one O atom has moved 1.5 Å off its site, and two O have formed a bond of 1.35 Å.", "At a charge of +1, DD-RSH-CAM leaves a force of 2.7 eV/Å, net of any in the perfect cell, on an atom of a localised state that misses being stable by 0.02 eV, so that state might gain up to some tenths of an eV by relaxing.", "The remaining notes are on the crystal's structure and ground state.", "The ground state's band edges weren't searched for again with spin–orbit coupling, so its gap with that may be too wide."], "on_the_method": {"known_error": "This sort of defect wasn't checked systematically, but donors' levels deeper than 0.1 eV were 0.4 eV from measured ones on average, and anion vacancies' 0.2 eV."}}, "run_times": {"this_property": ["Our DFT code, r²SCAN DFPT permittivity and Born charges with their ground state (34 atoms, 32 k-points, further k-points of its own for the field's response): 20 s on 16 vCPUs (AMD EPYC).", "Our DFT code, RPA@r²SCAN dielectric matrix at one q-point with its ground state (34 atoms, 4 k-points, 1,705 empty bands, 150 eV screening cutoff): 1.8 min on 16 vCPUs (Intel Xeon).", "Our DFT code, DD-RSH-CAM single point (34 atoms, 16 k-points): 38 s on 16 vCPUs (AMD EPYC).", "Our DFT code, r²SCAN single point (34 atoms, 32 k-points): 26 s on 4 vCPUs (Intel Xeon).", "Our DFT code, HSE06 single point (34 atoms, 16 k-points): 34 s on 16 vCPUs (AMD EPYC).", "Our DFT code, r²SCAN single point with band energies (34 atoms, 50 k-points, bands at 4 k-points): 13 s on 4 vCPUs (AMD EPYC).", "Our DFT code, r²SCAN DFPT Γ-point phonons, permittivity and Born charges with their ground state (34 atoms, 32 k-points, further k-points of its own for the field's response): 93 s on 16 vCPUs (AMD EPYC).", "pydefect, finite-size charge corrections, 36 runs: 2 to 3 s each on 4 vCPUs, summing to 81 s.", "Its runs, timed or not, include those on the perfect crystal, and the semilocal search for the defect's structures."]}}